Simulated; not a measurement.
{"formula": "Mg2Ir", "space_group": "I4/mmm", "property": "Bader charges", "method": {"name": "r²SCAN, with Bader's analysis of the density", "program": "our DFT code", "known_error": "In our tests on over 100 crystals, our DFT code's and VASP's mean charges of an element differed by 0.01 e in the median, and by about 0.3 e at most, in perchlorates, where our DFT code's match a calculation with all the electrons."}, "notes": ["A Bader charge is not an oxidation state: in a salt it's usually smaller, and in an alloy it also counts how the atoms share the space.", "Our own script averages the atoms' charges, and gives any maximum of the density on a bond between two like atoms of a non-metal or metalloid to those atoms.", "Electrons between the atoms, as in an electride, count as an atom's unless the density has a maximum there.", "The values leave out spin–orbit coupling."], "structure": {"cell": {"a": 3.216, "c": 9.579}, "sites": [["Mg", "4e", 0, 0, 0.3529], ["Ir", "2a", 0, 0, 0]], "relaxed_in": "r²SCAN", "starting_structure": "a calculated one, made by putting other elements into a structure from the Materials Project or the Crystallography Open Database and relaxing it with the learned potential PET-OMat"}, "values": {"mean_charges_e": {"Mg": 1.53, "Ir": -3.06}, "mean_basin_volumes_Å3": {"Mg": 6.1, "Ir": 37.4}}, "ground_state": {"method": "r²SCAN", "program": "our DFT code", "energy_above_hull_meV_per_atom": 16, "magnetic_order": "none"}, "run_times": {"this_property": ["Our DFT code, r²SCAN single point with Bader charges (3 atoms, 4,608 k-points): 11 s on 4 vCPUs (AMD EPYC)."]}}